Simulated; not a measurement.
{"formula": "Ag5ZnAl6", "space_group": "Cmmm", "property": "Bader charges", "method": {"name": "r²SCAN, with Bader's analysis of the density", "program": "our DFT code", "known_error": "In our tests on over 100 crystals, our DFT code's and VASP's mean charges of an element differed by 0.01 e in the median, and by about 0.3 e at most, in perchlorates, where our DFT code's match a calculation with all the electrons."}, "notes": ["Sites are numbered by element in the order of the structure's list, and are given only where an element's atoms differ by 0.05 e or more.", "A Bader charge is not an oxidation state: in a salt it's usually smaller, and in an alloy it also counts how the atoms share the space.", "Our own script averages the atoms' charges, and gives any maximum of the density on a bond between two like atoms of a non-metal or metalloid to those atoms.", "Electrons between the atoms, as in an electride, count as an atom's unless the density has a maximum there."], "structure": {"cell": {"a": 4.036, "b": 12.139, "c": 8.024}, "sites": [["Ag", "2a", 0, 0, 0], ["Ag", "4i", 0, 0.333, 0], ["Ag", "4j", 0, 0.3364, 0.5], ["Zn", "2d", 0, 0, 0.5], ["Al", "4l", 0, 0.5, 0.2528], ["Al", "8n", 0, 0.1655, 0.2531]], "relaxed_in": "r²SCAN", "starting_structure": "a calculated one from the Alexandria database"}, "values": {"mean_charges_e": {"Ag": -0.71, "Zn": -0.23, "Al": 0.63}, "charges_of_unlike_sites_e": {"Ag1": -0.66, "Ag2": -0.63, "Ag3": -0.81}, "mean_basin_volumes_Å3": {"Ag": 19.9, "Zn": 15.9, "Al": 13.5}}, "ground_state": {"method": "r²SCAN", "program": "our DFT code", "energy_above_hull_meV_per_atom": 78, "magnetic_order": "none"}, "notes_on_the_results": {"notes": ["The remaining notes are on the crystal's structure and ground state.", "The crystal's relaxation began in space group P2/m with 12 atoms in the primitive cell, and ended within 0.03 Å of the higher symmetry of space group Cmmm."]}, "run_times": {"this_property": ["Our DFT code, r²SCAN single point with Bader charges (12 atoms, 432 k-points): 18 s on 16 vCPUs (Intel Xeon)."]}}